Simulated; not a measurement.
{"formula": "K5OBr2", "space_group": "P2_1/m", "property": "relaxed structure and formation energy", "method": {"name": "r²SCAN+rVV10", "program": "dft"}, "notes": ["A learned potential took the relaxation's first steps, and DFT finished it. No distortion of lower symmetry was looked for, except any that an order of spins or orbitals brings, so the crystal may be unstable against one.", "A label such as K1 counts that element's sites, in the structure's order.", "The formation energy is relative to bcc K, O₂ molecules and solid Br₂.", "Its gap is called direct or indirect in the zone of the magnetic cell, which is twice as large as the crystal's primitive cell and folds its bands.", "r²SCAN+rVV10 can choose the wrong magnetic order, or give one to a crystal that really has none."], "values": {"formation_energy_eV_per_atom": -1.372, "cohesive_energy_eV_per_atom": 2.67, "band_gap_eV": 0.38, "gap_is_direct": false, "least_direct_gap_eV": 0.61, "density_g_per_cm3": 1.93, "volume_Å3_per_atom": 40.01, "magnetic_order": "antiferromagnetic", "kind_of_order_is_decided_in_this_method": true, "net_moment_μB_per_formula_unit": 0.0, "dimensions_of_bonding": 3, "is_polar": false, "nearest_neighbours_Å": {"K–O": 2.53, "K–Br": 3.21}, "neighbours": {"K1": "2 O at 2.61 and 3.57 Å and 2 Br at 3.33 Å [KO₂Br₂, with angles of 88, 96, 106 and 173°]", "K2": "1 O at 2.56 Å and 3 Br (1 at 3.21, 1 at 3.22 and 1 at 3.37 Å) [KOBr₃, with angles of 84, 100, 112 and 147°]", "K3": "1 O at 2.53 Å and 2 Br at 3.23 and 3.30 Å [KOBr₂, flat, with angles of 101, 105 and 153°]", "O": "6 K (5 at 2.53 to 2.61 and 1 at 3.57 Å)", "Br": "6 K at 3.21 to 3.37 Å"}, "shortest_distances_of_other_pairs_Å": {"K–K": 3.43}, "energy_above_hull_meV_per_atom": null}, "structure": {"cell": {"a": 6.172, "b": 14.44, "c": 7.806, "beta": 113.02}, "sites": [["K", "2e", 0.2351, 0.25, 0.3979], ["K", "4f", 0.1955, 0.6199, 0.3897], ["K", "4f", 0.4402, 0.6312, 0.8859], ["O", "2e", 0.6442, 0.25, 0.3707], ["Br", "4f", 0.3353, 0.0659, 0.6742]], "relaxed_in": "r²SCAN+rVV10", "before_relaxation": {"source": "a calculated one from the Alexandria database", "space_group": "Cmcm", "cell": {"a": 6.077, "b": 15.043, "c": 14.914}, "sites": [["K", "4c", 0, 0.1988, 0.25], ["K", "8f", 0, 0.2025, 0.6204], ["K", "8f", 0, 0.4437, 0.6314], ["O", "4c", 0, 0.6816, 0.25], ["Br", "8f", 0, 0.3429, 0.0655]]}}, "notes_on_the_results": {"notes": ["The energy above the hull has no value, since the competing phases weren't searched for spins that no one atom holds, which could lower them too. Nor were the elements, so the formation energy may be too low. The crystal's state without spin lies at least 95 meV per atom above the hull, by our list of measured and predicted phases in the same method, and perhaps much more.", "The crystal's relaxation began in space group Cmcm with 16 atoms in the primitive cell, and didn't keep that symmetry.", "The spin density's absolute value adds up to 0.74 μB per formula unit, and the moments within atomic spheres, without their signs, to 0.03. Before it's relaxed, this state lies 13.4 meV per atom below the one without spin. DFT often gives a crystal a spread spin that the real one lacks, so that spin, and any gap that it opens, may not be real.", "The lowest ferromagnetic state lies 6.8 meV per atom above this one, with the full k-points and before either is relaxed."], "on_the_method": {"known_error": "On compounds with a large volume per atom in our tests, it missed measured formation enthalpies by 0.06 eV per atom and volumes by 1.7% on average. Its competing phases and elements may have used any of our builds. Put on one zero, their energies agreed within 0.13 meV per atom in nine of ten, but about one magnetic run in fifty ended in another state."}}, "run_times": {"relaxation_and_ground_state": ["The learned potential PET-MAD, first guess at the structure, which DFT may not use (16 atoms): 11 s on 4 vCPUs (AMD EPYC).", "r²SCAN+rVV10 single point, 2 runs (16 atoms): 21 s (48 k-points, light settings) and 36 s (16 k-points, spin-polarised) on 4 vCPUs (Intel Xeon).", "r²SCAN+rVV10 single point (16 atoms, 48 k-points, spin-polarised, light settings): 19 s on 16 vCPUs (Intel Xeon).", "r²SCAN+rVV10 relaxation, 2 runs (16 atoms): 25 s (180 k-points, 2 steps) and 44 s (80 k-points, 7 steps) on 16 vCPUs (Intel Xeon).", "r²SCAN+rVV10 single point, 17 runs: from 34 s (16 atoms, 48 k-points, spin-polarised, light settings) to 5.5 min (16 atoms, 192 k-points, spin-polarised) on 4 vCPUs (Intel Xeon), summing to 39 min.", "r²SCAN+rVV10 single point, 4 runs (32 atoms, spin-polarised): from 81 s (24 k-points, light settings) to 6.0 min (96 k-points) on 16 vCPUs (Intel Xeon), summing to 12 min.", "r²SCAN+rVV10 relaxation (32 atoms, 96 k-points, spin-polarised, 7 steps): 5.8 min on 16 vCPUs (Intel Xeon).", "r²SCAN+rVV10 single point with band energies, 4 runs (32 atoms, 96 k-points, spin-polarised): from 3.5 min (bands at 71 k-points) to 11 min (bands at 6 k-points) on 16 vCPUs (Intel Xeon), summing to 28 min.", "Together these used 15 vCPU-hours."]}}